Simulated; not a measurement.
{"formula": "IrAl", "space_group": "Pm-3m", "property": "surface energy and work function", "of": {"face": "(1 1 0)", "termination": "IrAl, with IrAl at 2.12 Å beneath it as cut"}, "method": {"name": "r²SCAN on a slab", "program": "dft", "known_error": "In our r²SCAN tests, work functions were 0.2 eV too low on average and up to 0.7 (37 faces of 16 crystals), and five elements' mean surface energies within 21% of measurement; compounds' are untested."}, "notes": ["The surface stress is rough: in our test on one face of a metal, it went from 0.8 to 1.9 N/m with the mesh and the thickness.", "The cut breaks 31.6 Ir–Al (2.59 Å), 15.8 Al–Al (2.99 Å) and 15.8 Ir–Ir (2.99 Å) bonds per nm², for the two new faces together.", "The slab is bare and stoichiometric. A learned potential (PET-OMat) chose its cut and starting positions, from which r²SCAN relaxed it. A reconstruction may have been missed, and no other thickness was tried.", "The values leave out spin–orbit coupling."], "values": {"surface_energy_J_per_m2": 1.97, "work_function_eV": 5.1, "tensile_surface_stress_averaged_over_directions_N_per_m": 5.0, "outer_atoms_move_out_from_slab_middle_A": {"Al": 0.13, "Ir": -0.1}}, "structure": {"cell": {"a": 2.993}, "sites": [["Ir", "1a", 0, 0, 0], ["Al", "1b", 0.5, 0.5, 0.5]], "relaxed_in": "r²SCAN", "starting_structure": "a calculated one from the Materials Project", "slab": {"atoms": 14, "thickness_A": 14.8, "surface_cell": {"a": 2.99, "b": 4.23, "gamma": 90.0}}}, "ground_state": {"method": "r²SCAN", "program": "dft", "energy_above_hull_meV_per_atom": 0, "magnetic_order": "none"}, "run_times": {"this_property": ["The learned potential PET-OMat, first guess at the structure, which DFT may not use (2 atoms): 9 s on 4 vCPUs (AMD EPYC).", "The learned potential PET-OMat, screening and relaxations of candidate slabs, 3 runs (at most 112 atoms): from 14 s (1 face) to 53 s (7 faces) on 16 vCPUs (AMD EPYC), summing to 88 s.", "r²SCAN relaxation in a fixed cell, 4 runs (cell with vacuum): from 18 s (18 atoms, 81 k-points, 4 steps) to 80 s (36 atoms, 45 k-points, 4 steps) on 16 vCPUs, summing to 2.5 min.", "r²SCAN single point, 4 runs (cell with vacuum): from 10 s (18 atoms, 169 k-points) to 69 s (36 atoms, 104 k-points) on 16 vCPUs, summing to 1.9 min.", "r²SCAN single point, 4 runs: from 6 s (4 atoms, 3,718 k-points) to 27 s (4 atoms, 3,952 k-points) on 4 vCPUs (AMD EPYC), summing to 48 s.", "Together these used 98 vCPU-minutes.", "These runs were for 4 cuts of its faces together."]}}